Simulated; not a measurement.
{"formula": "K2PbCl8", "space_group": "C2/m", "property": "refractive index and optical absorption", "method": {"name": "r²SCAN+rVV10 by independent particles, moved to HSE06's gap, without excitons, local fields, phonons or spin–orbit coupling", "program": "dft", "known_error": "In our tests on 54 crystals with direct gaps over 1.2 eV, it missed the refractive index measured below the gap by 3% on average, while Abbe numbers were about a quarter too high, and absorption near the edge was often only half the measured."}, "notes": ["Local fields, which are strong in a molecule or a molecular ion, would lower the index most along its bonds, and can halve the birefringence. If p, d or f levels of Pb form a band edge, spin–orbit coupling mixes them, which can brighten a weak or forbidden transition, though not one that parity forbids, and can shrink the spread between polarisations.", "The onsets share the error of HSE06's gap. In our tests on 150 semiconductors to which it gave 1 to 4 eV, HSE06 missed the measured gap by 0.3 eV on average, and was up to about 1 eV too narrow in ionic ones.", "Coordinates of k are in the reciprocal axes of the conventional cell.", "The remaining notes are on the crystal's structure and ground state.", "The gap of a halide in r²SCAN+rVV10 is typically 25 to 35% too narrow, by our tests."], "values": {"refractive_index_at_long_wavelengths": 1.77, "electronic_permittivity": 3.12, "refractive_index_at_589_nm": 1.84, "refractive_index_at_589_nm_by_polarisation": {"along b": 1.73, "at 32° from c": 1.74, "at 58° from a": 2.05}, "birefringence_at_long_wavelengths": 0.254, "birefringence_at_589_nm": 0.322, "abbe_number": 10, "onset_of_direct_absorption_at_1_per_μm_eV": 2.88, "onset_above_band_gap_eV": 0.1, "onset_of_direct_absorption_at_10_per_μm_eV": 3.03, "direct_absorption_at_589_nm_per_μm": 0, "efficiency_of_an_ideal_solar_cell_0.5_μm_thick_by_direct_absorption_percent": 5.6}, "structure": {"cell": {"a": 11.906, "b": 8.631, "c": 7.688, "beta": 116.49}, "sites": [["K", "4i", 0.2503, 0, 0.6289], ["Pb", "2a", 0, 0, 0], ["Cl", "4i", 0.2111, 0, 0.9959], ["Cl", "4i", 0.4165, 0, 0.3762], ["Cl", "8j", 0.0783, 0.2044, 0.2679]], "relaxed_in": "r²SCAN+rVV10", "starting_structure": "a calculated one from the Alexandria database"}, "ground_state": {"method": "r²SCAN+rVV10", "program": "dft", "energy_above_hull_meV_per_atom": 64, "magnetic_order": "none"}, "notes_on_the_results": {"notes": ["Every transition is moved up by 0.92 eV, which makes the least direct gap 2.80 eV, as in HSE06. That is also its band gap, to within 0.02 eV.", "The transition across r²SCAN+rVV10's least direct gap, at a point near k = (0.25, 0, −0.02), is forbidden or nearly so: its Kane energy 2|p|²/m is under 0.01 eV. The first transition at that point whose mean Kane energy is 1 eV or more lies 2.26 eV higher.", "Some polarisation reaches 1 per μm at 2.86 eV, and at 3.37 eV all of them do, a spread of 0.51 eV. The first polarisation lies at 41° from a and the last at 32° from c, 73° apart. In between, the strongest absorption falls back to 1.5 per μm, at 3.32 eV.", "Up to 10 eV, the mean ε₂, smoothed by 0.1 eV, has peaks of 0.99 at 3.1 eV, 1.8 at 3.8 eV, 4.5 at 5.8 eV and 5.7 at 9.3 eV.", "Sunlight (AM1.5G) offers 3.2 mA/cm² above the band gap of 2.79 eV, of which a film 500 nm thick on a mirror, with no reflection at its front, absorbs 2.5. With only the radiative loss of a perfect absorber with that gap, a film's efficiency would be 5.6%."]}, "run_times": {"this_property": ["HSE06 single point with band energies (11 atoms, 3×3×3 k-mesh, bands at 7 k-points): 21 s on 16 vCPUs (Intel Xeon).", "r²SCAN+rVV10 single point with independent-particle optics (11 atoms, 48 k-points, 106 bands, k·p interpolation between the k-points): 68 s on 4 vCPUs (Intel Xeon).", "r²SCAN+rVV10 single point with independent-particle optics (11 atoms, 48 k-points, 1 k-point for the optics, 22 empty bands): 44 s on 4 vCPUs (Intel Xeon).", "Together these used 13 vCPU-minutes."]}}